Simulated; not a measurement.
{"material": "amorphous C₈₃Si₁₀N₇ at 3.096 g/cm³", "nominal_atomic_percent": {"C": 83.0, "N": 7.0, "Si": 10.0}, "how_its_cells_were_made": "Learned potentials (NEPs) cooled 6 melts of about 100 atoms (starting temperature 4800 to 5400 K) at 12 to 720 K/ps, at the stated density. Of several coolings of each, the amorphous one of lowest energy was annealed by the learned potential PET-MAD. The amorphous ones were 6 from NEP89. VASP, in r²SCAN+rVV10 without spin, then relaxed each glass's atoms at 0 K. Springs hindered gas molecules from forming while it was hot. The density is an input. So fast a quench leaves far more dangling bonds than a real film has, and the composition may really crystallise or unmix.", "cell": "Number 4 of 6. One cell's values scatter about the glass's.", "atoms_in_the_cell": {"C": 85, "N": 8, "Si": 10}, "structure": {"method": "A learned potential's quench, last relaxed in r²SCAN+rVV10 by our DFT code.", "cubic_cell_side_angstrom": 9.119, "positions_angstrom": {"C": [[0.91, 2.76, 7.71], [0.48, 3.47, 6.49], [5.25, 6.88, 3.79], [3.08, 7.33, 4.48], [7.1, 8.84, 5.01], [7.76, 6.59, 5.42], [2.89, 6.04, 4.8], [2.1, 0.58, 1.87], [6.99, 2.4, 5.95], [0.7, 8.03, 8.31], [2.26, 3.85, 3.05], [0.4, 1.53, 3.04], [6.95, 3.05, 2.26], [0.87, 0.85, 4.14], [5.81, 4.17, 2.45], [0.94, 3.1, 1.05], [7.25, 7.43, 4.45], [0.05, 3.96, 1.93], [2.83, 8.52, 1.93], [0.4, 6.18, 3.07], [4.19, 7.75, 3.73], [0.72, 1.4, 8.51], [6.86, 1.66, 1.71], [4.39, 4.04, 2.27], [7.77, 8.16, 1.12], [7.73, 3.13, 3.63], [6.16, 4.76, 3.84], [2.87, 1.67, 2.15], [0.06, 3.06, 3.18], [1.9, 1.62, 7.67], [0.52, 6.0, 0.55], [6.52, 7.3, 3.27], [1.41, 3.13, 5.35], [3.99, 1.21, 2.96], [3.67, 3.57, 1.06], [8.89, 7.01, 7.68], [0.53, 5.37, 4.36], [7.42, 2.07, 4.6], [4.98, 7.04, 1.1], [8.18, 7.43, 6.5], [1.09, 3.84, 4.03], [1.77, 0.82, 6.36], [0.31, 1.73, 0.77], [1.75, 7.8, 5.02], [8.72, 4.56, 6.55], [1.96, 7.76, 7.48], [0.65, 0.7, 1.78], [7.37, 4.42, 4.28], [7.8, 0.16, 0.05], [3.82, 4.94, 4.57], [0.39, 7.67, 3.05], [6.65, 8.4, 2.25], [8.31, 6.15, 8.74], [1.35, 1.57, 5.25], [7.88, 1.57, 0.56], [7.77, 3.99, 1.24], [7.48, 2.48, 8.49], [0.11, 8.28, 1.69], [8.34, 0.67, 6.96], [7.04, 0.62, 2.73], [1.9, 8.57, 6.28], [2.49, 7.5, 1.11], [7.99, 8.76, 6.15], [5.22, 8.46, 1.63], [8.25, 3.74, 8.85], [7.31, 0.81, 4.05], [5.22, 5.6, 4.62], [8.28, 5.19, 5.21], [7.62, 1.89, 7.08], [9.03, 0.22, 8.19], [7.87, 4.85, 7.89], [4.12, 8.77, 2.65], [0.73, 3.72, 8.83], [1.38, 5.1, 8.75], [0.39, 5.43, 1.94], [7.36, 6.86, 0.51], [2.35, 3.03, 1.77], [3.49, 4.34, 3.28], [1.01, 7.49, 0.64], [6.39, 4.77, 1.14], [0.9, 8.49, 4.05], [6.18, 6.25, 0.9], [4.46, 2.61, 0.13], [1.51, 6.15, 5.25], [3.64, 6.67, 0.61]], "N": [[5.74, 0.05, 5.61], [4.61, 1.92, 3.82], [6.53, 0.14, 8.57], [3.73, 4.83, 7.27], [4.13, 2.3, 6.33], [4.26, 0.19, 8.15], [4.97, 7.15, 7.22], [6.43, 4.75, 7.56]], "Si": [[5.69, 8.67, 7.25], [5.37, 0.89, 0.55], [5.27, 5.61, 6.63], [3.28, 3.72, 5.94], [3.62, 7.7, 8.13], [5.95, 3.58, 8.75], [5.37, 1.73, 5.31], [3.2, 5.02, 8.96], [1.25, 6.02, 7.09], [3.67, 1.75, 7.86]]}}, "density": {"method": "It's an input.", "g_per_cm3": 3.1}, "pressure": {"method": "The static pressure at that density, in r²SCAN+rVV10 by our DFT code.", "known_error": "It was within 1.5 GPa of VASP's in 19 films. It depends on the quench, and isn't a prediction of a deposited film's stress.", "gpa": 9.1}, "thermal_conductivity": {"method": "Calculated by the harmonic theory of Allen and Feldman, in r²SCAN+rVV10 without spin, by our plane-wave PAW DFT code. That relaxed the cell's atoms again at its volume, to 0.003 eV/Å, and found its force constants by perturbation theory, at 500 eV and the k-point (¼, ¼, ¼). They were interpolated to 4×4×4 wavevectors. The long-ranged forces of the Born charges are left out in this cell, where the filled and empty levels at that k-point, which may be a defect's, lie within 0.5 eV, and the levels there are smeared by 0.05 eV. A mode's diffusivity sums its couplings to the others by the heat flux, and we gave that sum's delta function a Gaussian's standard deviation of 2.6 meV, which is four spacings of the lower half of the modes. The modes have Bose–Einstein statistics, and the structure is frozen at every temperature. Anharmonicity, the long free paths of sound waves, any electrons' heat and a film's interfaces are left out.", "known_error": "It failed its check, and can read far too low. For 17 films of silicon nitride, silicon and carbon at room temperature, it gave a median 0.7 of the measured value, and 0.4 to 1.0 for eight in ten. It told them apart no better than one constant does. Hydrogenated silicon came out at a third of the measured value, and a bulk diamond-like carbon at under a tenth. Three carbon films read 0.8 to 1.5 at room temperature, and 0.4 to 0.9 at 100 K.", "cautions": ["Some of these results are doubtful; see the notes after them."], "at_300_k_w_per_m_k": 1.81, "along_x_y_and_z_at_300_k_w_per_m_k": [1.54, 2.06, 1.84], "by_temperature_w_per_m_k": {"100 K": 0.436, "150 K": 0.812, "200 K": 1.19, "250 K": 1.53, "300 K": 1.81, "400 K": 2.24, "500 K": 2.53, "600 K": 2.72}, "notes_on_the_results": {"cautions": ["In this cell, halving or doubling the Gaussian changes the value at 300 K by 11%.", "In this cell, halving or doubling the Gaussian changes the value at 100 K by 37%."]}}, "run_times": ["r²SCAN+rVV10 relaxation, perturbation theory and Allen–Feldman sums in our DFT code (103 atoms): 323 s on 16 vCPUs (AMD EPYC)."]}